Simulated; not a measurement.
{"formula": "BaHAsO4·H2O", "space_group": "Pbca", "property": "spin–orbit splittings at the band edges", "method": {"name": "r²SCAN with spin–orbit coupling", "program": "dft", "known_error": "In our tests on 11 semiconductors with no atom heavier than tellurium, r²SCAN's split-off energies were typically 5% under the measured ones (in Carrier and Wei, arXiv:cond-mat/0403409), while its gaps are usually too narrow, and its spin splittings have had only one test against measurement (Sakano et al., arXiv:1205.3005)."}, "notes": ["The bands, and so the gap, were made self-consistent with spin–orbit coupling, with no atom moved.", "The crystal has an inversion, which with time reversal keeps every level twofold, so no band's spins are split.", "Coordinates of k are in the reciprocal axes of the conventional cell.", "The remaining notes are on the crystal's structure and ground state.", "The gap in r²SCAN is typically 20 to 30% too narrow, by our tests."], "structure": {"cell": {"a": 7.812, "b": 8.729, "c": 14.625}, "sites": [["Ba", "8c", 0.1382, 0.1847, 0.0826], ["H", "8c", 0.0472, 0.6745, 0.6329], ["H", "8c", 0.0951, 0.5992, 0.7277], ["H", "8c", 0.2254, 0.7452, 0.8081], ["As", "8c", 0.1512, 0.0602, 0.3866], ["O", "8c", 0.009, 0.6616, 0.0666], ["O", "8c", 0.0911, 0.6107, 0.8452], ["O", "8c", 0.1197, 0.5964, 0.6617], ["O", "8c", 0.1831, 0.5566, 0.4588], ["O", "8c", 0.2133, 0.161, 0.2872]], "relaxed_in": "r²SCAN", "starting_structure": "a calculated one from the Materials Project"}, "values": {"r²SCAN_gap_without_the_coupling_eV": 4.96, "r²SCAN_gap_with_the_coupling_eV": 4.96, "valence_top_at": "near k = (0, 0.33, 0.33)", "conduction_bottom_at": "Γ", "valence_spin_splitting_meV": 0, "valence_spin_splitting_coefficient_α_eV_Å": 0, "conduction_spin_splitting_meV": 0, "conduction_spin_splitting_coefficient_α_eV_Å": 0}, "ground_state": {"method": "r²SCAN", "program": "dft", "energy_above_hull_meV_per_atom": 0, "magnetic_order": "none"}, "notes_on_the_results": {"notes": ["Without the coupling, neither edge is a threefold level that lies clear of the other bands, so no split-off energy is given."]}, "run_times": {"this_property": ["r²SCAN+SOC single point with band energies (80 atoms, 12 k-points, with a search for the band edges over many further k-points): 72 s on 16 vCPUs (AMD EPYC)."]}}